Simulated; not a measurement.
{"formula": "Co7(HPO4)4(PO4)2", "space_group": "P-1", "property": "relaxed structure and formation energy", "method": {"name": "r²SCAN+U (U = 2.3 eV on Co)", "program": "dft", "known_error": "On oxides and halides with a U in our tests, it missed measured formation enthalpies by 0.03 eV per atom and volumes by 1% on average. Its competing phases and elements may have used any of our builds. Put on one zero, their energies agreed within 0.13 meV per atom in nine of ten, but about one magnetic run in fifty ended in another state."}, "notes": ["A learned potential took the relaxation's first steps, and DFT finished it. No distortion of lower symmetry was looked for, except any that an order of spins or orbitals brings, so the crystal may be unstable against one.", "The hull is built from a list of measured and predicted phases of these elements, in the same method. Most of those were relaxed by a learned potential and then loosely by DFT, which in a few left the potential's cell as it was.", "The energies of the metals with a U, and of O₂, F₂ and Cl₂, each have a shift that is fitted to measured formation enthalpies.", "A label such as Co1 counts that element's sites, in the structure's order.", "The formation energy is relative to Co's fitted energy, H₂ molecules, black P (measured enthalpies usually start from red P or else from white P, which lies higher) and O₂'s fitted energy.", "Our list of phases has no other structure of this formula, so none was compared.", "Its gap is called direct or indirect in the zone of the magnetic cell, which is twice as large as the crystal's primitive cell and folds its bands.", "In our tests on oxides, the gap in r²SCAN with a U missed measured ones by 0.5 eV on average, and was about as often too wide as too narrow.", "r²SCAN+U can choose the wrong magnetic order, or give one to a crystal that really has none."], "caution": "Some of these results are doubtful; see the notes after them.", "structure": {"cell": {"a": 6.472, "b": 7.876, "c": 9.513, "alpha": 104.54, "beta": 109.31, "gamma": 101.13}, "sites": [["Co", "1a", 0, 0, 0], ["Co", "2i", 0.0522, 0.7128, 0.5136], ["Co", "2i", 0.2881, 0.8135, 0.2862], ["Co", "2i", 0.3867, 0.4594, 0.1098], ["H", "2i", 0.1789, 0.8742, 0.8089], ["H", "2i", 0.371, 0.4201, 0.5619], ["P", "2i", 0.0843, 0.5799, 0.827], ["P", "2i", 0.2262, 0.1445, 0.7794], ["P", "2i", 0.4115, 0.2316, 0.3722], ["O", "2i", 0.0158, 0.1701, 0.6635], ["O", "2i", 0.0522, 0.5435, 0.653], ["O", "2i", 0.1075, 0.7835, 0.9038], ["O", "2i", 0.1264, 0.543, 0.1658], ["O", "2i", 0.207, 0.9323, 0.727], ["O", "2i", 0.2249, 0.1868, 0.9466], ["O", "2i", 0.2585, 0.0509, 0.2388], ["O", "2i", 0.274, 0.2961, 0.4768], ["O", "2i", 0.3025, 0.5355, 0.9119], ["O", "2i", 0.3794, 0.7966, 0.5109], ["O", "2i", 0.4492, 0.2435, 0.7732], ["O", "2i", 0.4795, 0.3855, 0.3121]], "relaxed_in": "r²SCAN+U (U = 2.3 eV on Co)", "before_relaxation": {"source": "a measured one from the Crystallography Open Database", "space_group": "P-1", "cell": {"a": 6.466, "b": 7.871, "c": 9.48, "alpha": 104.29, "beta": 109.1, "gamma": 101.35}, "sites": [["Co", "1a", 0, 0, 0], ["Co", "2i", 0.0519, 0.7148, 0.5148], ["Co", "2i", 0.2855, 0.8126, 0.2851], ["Co", "2i", 0.3861, 0.4571, 0.1101], ["H", "2i", 0.174, 0.875, 0.798], ["H", "2i", 0.373, 0.406, 0.562], ["P", "2i", 0.0855, 0.5784, 0.8266], ["P", "2i", 0.2256, 0.1435, 0.778], ["P", "2i", 0.4104, 0.231, 0.373], ["O", "2i", 0.0157, 0.1711, 0.6635], ["O", "2i", 0.0537, 0.5423, 0.6526], ["O", "2i", 0.1081, 0.7827, 0.9023], ["O", "2i", 0.1259, 0.5421, 0.1649], ["O", "2i", 0.2063, 0.9329, 0.7255], ["O", "2i", 0.2237, 0.1861, 0.9456], ["O", "2i", 0.262, 0.0505, 0.2381], ["O", "2i", 0.2714, 0.2954, 0.4744], ["O", "2i", 0.3034, 0.5364, 0.9136], ["O", "2i", 0.3803, 0.7948, 0.5097], ["O", "2i", 0.4484, 0.2455, 0.7722], ["O", "2i", 0.4804, 0.3847, 0.3115]]}}, "values": {"formation_energy_eV_per_atom": -1.964, "energy_above_hull_meV_per_atom": 0, "band_gap_eV": 3.36, "gap_is_direct": true, "least_direct_gap_eV": 3.36, "density_g_per_cm3": 3.88, "volume_Å3_per_atom": 10.3, "magnetic_order": "antiferromagnetic", "kind_of_order_is_decided_in_this_method": true, "net_moment_μB_per_formula_unit": 0.0, "dimensions_of_bonding": 3, "is_polar": false, "nearest_neighbours_Å": {"H–O": 1.02, "P–O": 1.52, "Co–O": 2.02}, "neighbours": {"Co1": "6 O (2 at 2.08, 2 at 2.14 and 2 at 2.21 Å) [CoO₆ octahedron, angles 86 to 94°]", "Co2 and Co4": "6 O at 2.05 to 2.19 Å [CoO₆ octahedron, angles 79 to 110°]", "Co3": "5 O at 2.02 to 2.19 Å", "H1": "2 O at 1.04 and 1.42 Å (172° apart)", "H2": "1 O at 1.02 Å, facing 1 O at 1.57 Å (O–H···O 178°)", "P1, P2 and P3": "4 O at 1.52 to 1.60 Å", "O1, O2, O4, O6, O7, O9, O10 and O11": "1 P at 1.53 to 1.55 Å and 2 Co at 2.02 to 2.21 Å", "O3": "1 H at 1.42 Å, 1 P at 1.54 Å and 1 Co at 2.08 Å (P–O–Co 155°)", "O5 and O8": "1 H at 1.02 to 1.04 Å, 1 P at 1.59 to 1.60 Å and 1 Co at 2.08 to 2.13 Å (P–O–Co 135 to 147°)", "O12": "1 P at 1.52 Å and 1 Co at 2.08 Å (P–O–Co 141°)"}, "shortest_distances_of_other_pairs_Å": {"Co–Co": 3.04}, "lowest_mixture_of_other_formulas": [{"formula": "Co2P2O7·2H2O", "space_group": "P2_1/c", "share_of_atoms": 0.415, "formation_energy_eV_per_atom": -1.783, "structure_is_from": "the Materials Project"}, {"formula": "Co3(PO4)2", "space_group": "P2_1/c", "share_of_atoms": 0.317, "formation_energy_eV_per_atom": -2.041, "structure_is_from": "the Materials Project"}, {"formula": "Co2P2O7", "space_group": "P2_1/c", "share_of_atoms": 0.268, "formation_energy_eV_per_atom": -2.133, "structure_is_from": "the Materials Project"}], "energy_above_that_mixture_meV_per_atom": -5}, "measured": ["Measured at an unlisted temperature: a = 6.466 Å, b = 7.871 Å, c = 9.480 Å, α = 104.29°, β = 109.10° and γ = 101.35° (Acta Crystallographica C 44, 1331, 1988; COD 2020190). The relaxed volume is 0.3% larger. In the measured cell, the relaxed fractional coordinates put every atom but H within 0.03 Å of its measured place, and every H within 0.12 Å. A measured place of H is often rough, above all where it was found with X-rays, which hardly see H and put it too near the atom that it is bonded to.", "Measured: volume 10.27 Å³/atom (diffraction)."], "notes_on_the_results": {"notes": ["Through its 5 to 6 O, each Co shares edges with 0 to 2 Co, and corners with 0 to 4 Co (Co–O–Co 113 to 118°) and 5 to 6 P. Through their 4 O, P1 and P2 each share corners with 7 Co. Through its 4 O, P3 shares corners with 6 Co.", "The relaxed crystal is itself among the listed phases, one from the Materials Project, and the Materials Project or the COD lists a sample in its space group.", "Occupations of the d shells' natural orbitals, out of 1 for each spin, with U = 2.3 eV on Co: Co1, majority 1.00 × 4, 0.99 and minority 1.00 × 2, 0.10, 0.08, 0.03; Co2, majority 1.00 × 3, 0.99 × 2 and minority 1.00, 0.99, 0.11, 0.09, 0.03; Co3, majority 1.00 × 4, 0.99 and minority 1.00 × 2, 0.11, 0.07, 0.05; Co4, majority 1.00 × 4, 0.99 and minority 1.00, 0.99, 0.10, 0.09, 0.03.", "The electrons with a U may settle in several states, and this is the lowest that a search found in this cell."]}, "run_times": {"relaxation_and_ground_state": ["The learned potential PET-OMat, first guess at the structure, which DFT may not use (41 atoms): 15 s on 4 vCPUs (AMD EPYC).", "r²SCAN+U single point, 60 runs: from 10 s (41 atoms, 36 k-points, light settings) to 2.1 min (82 atoms, 48 k-points, spin-polarised) on 16 vCPUs, summing to 31 min.", "r²SCAN+U search for the lowest filling of the orbitals, 2 runs (spin-polarised, light settings): 2.0 min (82 atoms, 6 k-points) and 5.7 min (41 atoms, 8 k-points) on 16 vCPUs (AMD EPYC).", "r²SCAN+U relaxation (41 atoms, 36 k-points, spin-polarised, 7 steps): 59 s on 16 vCPUs (AMD EPYC).", "r²SCAN+U single point with band energies, 2 runs (82 atoms, 48 k-points, spin-polarised): 2.1 min (bands at 30 k-points) and 3.1 min (bands at 68 k-points) on 16 vCPUs (AMD EPYC).", "Together these used 12 vCPU-hours."]}}